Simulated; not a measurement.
{"formula": "GdUIr2", "space_group": "P2_1/m", "property": "magnetic ground state among collinear orders", "method": {"name": "r²SCAN", "program": "dft", "known_error": "On compounds of Ce, Yb and the actinides in our tests, it told rightly whether a magnet has a net moment or is an antiferromagnet in 29 of 41, and gave moments to 30 of 43 that have no magnetic order. Its competing phases and elements may have used any of our builds. Put on one zero, their energies agreed within 0.13 meV per atom in nine of ten, but about one magnetic run in fifty ended in another state."}, "notes": ["The moments are spins alone, and a site's is that within a sphere whose radius is about 0.4 of its atom's shortest bond.", "A label such as Ir1 counts that element's sites, in the structure's order.", "The values with spin–orbit coupling rest on a further run, with no atom moved and the spins started along c. All the others leave it out. A small change in an actinide's spin doesn't show that the coupling matters little.", "The polarisation is averaged over about 0.1 eV.", "A partly filled 5f shell has several states in r²SCAN, and a calculation can end in one that is up to 0.1 eV per atom above the lowest, with another gap and another ranking of the magnetic orders. In our tests, r²SCAN's volumes for metals with moments on uranium ran from 4% too small to 7% too large.", "The moments on uranium are the spins alone, without the orbital moment, which opposes the spin and is usually as large or larger. The real moments on uranium, and their order, may be quite different, and in many such metals they vanish.", "DFT can miss strong correlation in the 5f bands of uranium, so the real states at the Fermi level may be quite different.", "r²SCAN can give a metal moments that are too large, or that the real one lacks, and can choose the wrong order."], "caution": "Some of these results are doubtful; see the notes after them.", "structure": {"cell": {"a": 5.836, "b": 4.081, "c": 7.619, "beta": 108.99}, "sites": [["Gd", "2e", 0.2249, 0.25, 0.434], ["U", "2e", 0.2167, 0.25, 0.9269], ["Ir", "2e", 0.6769, 0.25, 0.271], ["Ir", "2e", 0.6981, 0.25, 0.8201]], "relaxed_in": "r²SCAN", "starting_structure": "a guess, made by putting other elements into another crystal's structure, and relaxing or resizing it with learned potentials"}, "values": {"magnetic_order": "ferromagnetic", "kind_of_order_is_decided_in_this_method": false, "net_moment_μB_per_formula_unit": 9.02, "magnetisation_T": 1.23, "site_moments_μB": {"Gd": 7.09, "U": 1.64, "Ir1": -0.17, "Ir2": -0.16}, "spin_polarisation_at_fermi_level_percent": 33, "with_spin_orbit": {"sizes_of_spin_moments_μB": {"Gd": 7.06, "U": 1.4, "Ir": 0.14}, "net_spin_moment_μB_per_formula_unit": 8.75}, "without_it_on_the_same_k_points": {"sizes_of_spin_moments_μB": {"Gd": 7.08, "U": 1.63, "Ir": 0.16}, "net_spin_moment_μB_per_formula_unit": 9.0}, "list_of_orders": [{"order": "parallel spins", "energy_meV_per_magnetic_atom": 0}, {"order": "spins opposed in all of the U–U pairs at 3.69 Å, none at 3.73 Å, all at 6.49 Å and all of the Gd–U pairs at 3.71 Å", "energy_meV_per_magnetic_atom": 2.7}, {"order": "spins opposed in none of the U–U pairs at 3.69 Å, none at 3.73 Å, all at 6.49 Å and none of the Gd–U pairs at 3.71 Å", "energy_meV_per_magnetic_atom": 4.7}, {"order": "Gd opposed to U (spins opposed in none of the U–U pairs at 3.69 Å, none at 3.73 Å, none at 6.49 Å and all of the Gd–U pairs at 3.71 Å)", "energy_meV_per_magnetic_atom": 19.4}]}, "ground_state": {"method": "r²SCAN", "program": "dft", "energy_above_hull_meV_per_atom": 0}, "notes_on_the_results": {"notes": ["By their coarse meshes of k-points, the list's energies can be several meV off.", "The magnetic order is undecided, since the lowest states are too close to rank with confidence. One of them has opposed spins and no net moment, and the values are for another.", "This is the lowest state found from 24 collinear starts. The list's distances and energies, per Gd or U atom, are from rougher runs with fewer k-points, on the structure relaxed from parallel spins. With the two compared states relaxed and with the full k-points, the best other state lies 2.6 meV per Gd or U atom higher. The list leaves out further states, from +7.8 up.", "Spin–orbit coupling takes the ground state's density of states at the Fermi level from 0.67 to 0.82 per eV per atom."]}}